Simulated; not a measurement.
{"formula": "C14H18Cl2HgN2", "space_group": "P-4b2", "property": "spin–orbit splittings at the band edges", "method": {"name": "r²SCAN with spin–orbit coupling", "program": "dft", "known_error": "In our tests on 11 semiconductors with no atom heavier than tellurium, r²SCAN's split-off energies were typically 5% under the measured ones (in Carrier and Wei, arXiv:cond-mat/0403409), while its gaps are usually too narrow, and its spin splittings have had only one test against measurement (Sakano et al., arXiv:1205.3005)."}, "notes": ["The bands, and so the gap, were made self-consistent with spin–orbit coupling, with no atom moved.", "The remaining notes are on the crystal's structure and ground state.", "The gap in r²SCAN+rVV10 is typically 20 to 30% too narrow, by our tests."], "structure": {"cell": {"a": 14.021, "c": 3.855}, "sites": [["N", "4g", 0.1148, 0.6148, 0], ["H", "4g", 0.3079, 0.8079, 0], ["H", "8i", 0.0221, 0.713, 0.2074], ["H", "8i", 0.1243, 0.9215, 0.0366], ["H", "8i", 0.0986, 0.1974, 0.5991], ["H", "8i", 0.0741, 0.8708, 0.4149], ["Hg", "2c", 0, 0.5, 0], ["C", "4g", 0.2532, 0.7532, 0], ["C", "8i", 0.0944, 0.7024, 0.1144], ["C", "8i", 0.1276, 0.1378, 0.748], ["C", "8i", 0.1621, 0.7747, 0.1207], ["Cl", "4h", 0.3998, 0.8998, 0.5]], "relaxed_in": "r²SCAN+rVV10", "starting_structure": "a measured one from the Crystallography Open Database"}, "values": {"r²SCAN_gap_without_the_coupling_eV": 3.09, "r²SCAN_gap_with_the_coupling_eV": 3.03, "valence_top_at": "Γ", "conduction_bottom_at": "Z", "valence_spin_splitting_meV": 0, "valence_spin_splitting_coefficient_α_eV_Å": "under 0.05", "conduction_spin_splitting_meV": 0, "conduction_spin_splitting_coefficient_α_eV_Å": "under 0.05"}, "ground_state": {"method": "r²SCAN+rVV10", "program": "dft", "energy_above_hull_meV_per_atom": 165, "magnetic_order": "none"}, "notes_on_the_results": {"notes": ["Without the coupling, neither edge is a threefold level that lies clear of the other bands, so no split-off energy is given.", "Spins at the valence edge: the band's two branches lie within 1 meV of each other. Near Γ they have no splitting that is linear in k, or one with a coefficient under 0.05 eV Å.", "Spins at the conduction edge: the band's two branches lie within 1 meV of each other. Near Z they have no splitting that is linear in k, or one with a coefficient under 0.05 eV Å."]}, "run_times": {"this_property": ["r²SCAN single point (74 atoms, 12 k-points): 30 s on 4 vCPUs (AMD EPYC).", "r²SCAN single point (74 atoms, 48 k-points): 22 s on 16 vCPUs (AMD EPYC).", "r²SCAN single point with band energies, 2 runs (74 atoms, 12 k-points): 32 s (bands at 20 k-points) and 41 s (bands at 52 k-points) on 16 vCPUs (AMD EPYC).", "r²SCAN+SOC single point with band energies (74 atoms, 12 k-points, with a search for the band edges over many further k-points): 3.1 min on 16 vCPUs (AMD EPYC).", "Together these used 77 vCPU-minutes."]}}